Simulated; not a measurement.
{"formula": "ScMgPdSn", "space_group": "F-43m", "property": "Bader charges", "method": {"name": "r²SCAN, with Bader's analysis of the density", "program": "our DFT code", "known_error": "In our tests on over 100 crystals, our DFT code's and VASP's mean charges of an element differed by 0.01 e in the median, and by about 0.3 e at most, in perchlorates, where our DFT code's match a calculation with all the electrons."}, "notes": ["A Bader charge is not an oxidation state: in a salt it's usually smaller, and in an alloy it also counts how the atoms share the space.", "Our own script averages the atoms' charges, and gives any maximum of the density on a bond between two like atoms of a non-metal or metalloid to those atoms.", "Electrons between the atoms, as in an electride, count as an atom's unless the density has a maximum there.", "The values leave out spin–orbit coupling."], "structure": {"cell": {"a": 6.764}, "sites": [["Sc", "4a", 0, 0, 0], ["Mg", "4b", 0.5, 0.5, 0.5], ["Pd", "4c", 0.25, 0.25, 0.25], ["Sn", "4d", 0.75, 0.75, 0.75]], "relaxed_in": "r²SCAN", "starting_structure": "a calculated one from the Alexandria database"}, "values": {"mean_charges_e": {"Sc": 1.48, "Mg": 1.58, "Pd": -1.56, "Sn": -1.5}, "mean_basin_volumes_Å3": {"Sc": 11.7, "Mg": 6.1, "Pd": 27.5, "Sn": 32.1}}, "ground_state": {"method": "r²SCAN", "program": "our DFT code", "energy_above_hull_meV_per_atom": 95, "magnetic_order": "none"}, "run_times": {"this_property": ["Our DFT code, r²SCAN single point with Bader charges (4 atoms, 14×14×14 k-mesh): 19 s on 4 vCPUs (Intel Xeon)."]}}